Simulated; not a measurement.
{"formula": "Ba2Au3Al4Sn", "space_group": "P-4m2", "property": "relaxed structure and formation energy", "method": {"name": "r²SCAN", "program": "our DFT code", "known_error": "On alloys and other crystals with few anions or none in our tests, it missed measured formation enthalpies by 0.05 eV per atom and volumes by 1.5% on average. Its competing phases and elements may have used any of our builds. Put on one zero, their energies agreed within 0.13 meV per atom in nine of ten, but about one magnetic run in fifty ended in another state."}, "notes": ["A learned potential took the relaxation's first steps, and DFT finished it. No distortion of lower symmetry was looked for, except any that an order of spins or orbitals brings, so the crystal may be unstable against one.", "The values with spin–orbit coupling rest on a further run, with no atom moved. All the others leave it out. In our tests on six compounds, our DFT code and VASP differed by 0.01 eV per atom on average in the coupling's effect on the formation energy.", "The hull is built from a list of measured and predicted phases of these elements, in the same method. Most of those were relaxed by a learned potential and then loosely by DFT, which in a few left the potential's cell as it was.", "In our tests the cohesive energies of 22 transition metals missed by 0.4 eV per atom on average, and a compound carries its elements' errors in proportion.", "The states at the Fermi level are averaged over about 0.1 eV.", "A label such as Au1 counts that element's sites, in the structure's order.", "The formation energy is relative to bcc Ba, fcc Au, fcc Al and grey Sn.", "Our list of phases has no other structure of this formula, so none was compared.", "r²SCAN puts grey tin, the reference for Sn, about 0.1 eV per atom too far below white tin, the metal (against the real difference in Mehl et al., arXiv:2010.07168). So a metal's formation energy can be about 0.1 eV too high for each Sn atom, as our fit to measured intermetallics also finds, with a wide scatter. That changes its energy above the hull only where elemental Sn is a competing phase."], "values": {"formation_energy_eV_per_atom": -0.591, "energy_above_hull_meV_per_atom": 72, "cohesive_energy_eV_per_atom": 3.79, "band_gap_eV": 0.0, "states_at_fermi_level_per_eV_per_atom": 0.48, "unenhanced_sommerfeld_coefficient_mJ_per_K2_per_mol_of_atoms": 1.14, "density_g_per_cm3": 7.75, "volume_Å3_per_atom": 23.41, "magnetic_order": "none", "formation_energy_with_spin_orbit_eV_per_atom": -0.611, "band_gap_with_spin_orbit_eV": 0.0, "states_at_fermi_level_with_spin_orbit_per_eV_per_atom": 0.48, "dimensions_of_bonding": 3, "is_polar": false, "nearest_neighbours_Å": {"Au–Al": 2.62, "Al–Sn": 2.78, "Ba–Al": 3.5}, "neighbours": {"Ba": "8 Al (4 at 3.50 and 4 at 3.55 Å), 6 Au (4 at 3.56 and 2 at 3.60 Å) and 2 Sn at 3.60 Å", "Au1": "4 Al at 2.78 Å, 4 Sn at 3.28 Å and 4 Ba at 3.60 Å [distorted cuboctahedron]", "Au2": "5 Al (1 at 2.62 and 4 at 2.65 Å) and 4 Ba at 3.56 Å", "Al1 and Al2": "4 Au at 2.65 Å, 4 Al at 3.28 Å and 4 Ba at 3.55 Å", "Al3": "3 Au (1 at 2.62 and 2 at 2.78 Å), 2 Sn at 2.78 Å and 4 Ba at 3.50 Å", "Sn": "4 Al at 2.78 Å, 4 Au at 3.28 Å and 4 Ba at 3.60 Å [distorted cuboctahedron]"}, "lowest_mixture_of_other_formulas": [{"formula": "Ba2Au5Al5", "space_group": "Amm2", "share_of_atoms": 0.48, "formation_energy_eV_per_atom": -0.685, "structure_is_by_analogy": true}, {"formula": "BaSn", "space_group": "Cmcm", "share_of_atoms": 0.2, "formation_energy_eV_per_atom": -0.846, "structure_is_from": "the Materials Project"}, {"formula": "AuAl2", "space_group": "Fm-3m", "share_of_atoms": 0.18, "formation_energy_eV_per_atom": -0.483, "structure_is_from": "the Materials Project"}, {"formula": "BaAu2Al4", "space_group": "Pnma", "share_of_atoms": 0.14, "formation_energy_eV_per_atom": -0.553, "structure_is_from": "Alexandria"}], "energy_above_that_mixture_meV_per_atom": 72}, "structure": {"cell": {"a": 4.636, "c": 10.889}, "sites": [["Ba", "2g", 0, 0.5, 0.2535], ["Au", "1a", 0, 0, 0], ["Au", "2g", 0, 0.5, 0.6186], ["Al", "1c", 0.5, 0.5, 0.5], ["Al", "1d", 0, 0, 0.5], ["Al", "2g", 0, 0.5, 0.8588], ["Sn", "1b", 0.5, 0.5, 0]], "relaxed_in": "r²SCAN", "before_relaxation": {"source": "a calculated one from the Alexandria database", "space_group": "P-4m2", "cell": {"a": 4.663, "c": 10.964}, "sites": [["Ba", "2g", 0, 0.5, 0.2539], ["Au", "1a", 0, 0, 0], ["Au", "2g", 0, 0.5, 0.6179], ["Al", "1c", 0.5, 0.5, 0.5], ["Al", "1d", 0, 0, 0.5], ["Al", "2g", 0, 0.5, 0.8577], ["Sn", "1b", 0.5, 0.5, 0]]}}, "notes_on_the_results": {"notes": ["No lower state came from starting with parallel or opposed spins."]}, "run_times": {"relaxation_and_ground_state": ["The learned potential PET-MAD, first guess at the structure, which DFT may not use (10 atoms): 12 s on 4 vCPUs (Intel Xeon).", "Our DFT code, r²SCAN single point, 11 runs: from 11 s (10 atoms, 75 k-points, spin-polarised) to 46 s (10 atoms, 384 k-points) on 4 vCPUs, summing to 5.8 min.", "Our DFT code, r²SCAN single point (20 atoms, 64 k-points, spin-polarised, light settings): 23 s on 16 vCPUs (Intel Xeon).", "Our DFT code, r²SCAN relaxation (10 atoms, 192 k-points, 4 steps): 11 s on 16 vCPUs (Intel Xeon).", "Our DFT code, r²SCAN single point with band energies (10 atoms, 196 k-points, bands at 111 k-points): 16 s on 16 vCPUs (Intel Xeon).", "Our DFT code, r²SCAN single point with density of states (10 atoms, 147 k-points, 1,176-point k-mesh for the density of states): 15 s on 16 vCPUs (Intel Xeon).", "Our DFT code, r²SCAN+SOC single point with density of states (10 atoms, 147 k-points, 1,176-point k-mesh for the density of states): 69 s on 16 vCPUs (Intel Xeon).", "Together these used 60 vCPU-minutes."]}}